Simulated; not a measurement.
{"material": "amorphous Si₃₃S₆₇", "nominal_atomic_percent": {"S": 67.0, "Si": 33.0}, "how_its_cells_were_made": "A learned potential (a NEP) cooled 6 melts of about 100 atoms (starting temperature 1200 K) at 0.7 K/ps, under 0.3 GPa, and another, PET-MAD, annealed them. VASP, in r²SCAN+rVV10 without spin, then relaxed each glass's atoms and volume at 0 K. The melts were cooled under a load, which was chosen to bring six trial glasses near their measured densities. So fast a quench leaves more disorder than a real glass has, and the composition may really crystallise or unmix.", "cells": 6, "density": {"method": "The volume that VASP's r²SCAN+rVV10 gave after the learned potential's quench.", "known_error": "It was about 4% under the measured density in 32 chalcogenide glasses and films.", "g_per_cm3": 1.76}, "thermal_conductivity": {"method": "Calculated by the harmonic theory of Allen and Feldman, in r²SCAN+rVV10 without spin, by our plane-wave PAW DFT code. That relaxed each cell's atoms again at its volume, to 0.003 eV/Å, and found its force constants by perturbation theory, at 300 eV and Γ. They were interpolated to 4×4×4 wavevectors, with the long-ranged forces of the Born charges. Those forces are left out in cell 3, where the filled and empty levels at that k-point, which may be a defect's, lie within 0.5 eV, and the levels there are smeared by 0.05 eV. A mode's diffusivity sums its couplings to the others by the heat flux, and we gave that sum's delta function a Gaussian's standard deviation of 0.79 to 0.83 meV, which is four spacings of the lower half of the modes. The modes have Bose–Einstein statistics, and the structure is frozen at every temperature. Anharmonicity, the long free paths of sound waves, any electrons' heat and a film's interfaces are left out.", "known_error": "It usually reads low, and it failed its check on changes. For about 35 chalcogenide glasses and films at room temperature, it gave a median of about 0.75 of the measured value, and 0.6 to 1.15 for eight in ten. Most bulk selenides read about 0.7, as did Ge₂Sb₂Te₅, the best-measured film, while one laboratory's films and two Te-rich glasses mostly read high. It followed the changes among bulk Ge–Ga–Se glasses, but among like tellurides it did worse than assuming none. Other temperatures are unchecked, and many such glasses soften or crystallise below 600 K.", "numerical_tests": "In tests on about ten chalcogenide cells, another k-point moved the value at 300 K by up to 4%, and the recommended 500 eV by about 1% at most. Leaving out the Born charges' forces lowered it by 2 to 6%. VASP's force constants, with our own sum, gave 7% more in one cell. Twice the atoms moved GeSe₂'s by −1 ± 3%.", "cautions": ["Some of these results are doubtful; see the notes after them."], "at_300_k_w_per_m_k": 0.236, "its_standard_error_over_the_cells": 0.008, "by_cell_at_300_k_w_per_m_k": {"1": 0.241, "2": 0.24, "3": 0.215, "4": 0.269, "5": 0.217, "6": 0.234}, "thermal_diffusivity_at_300_k_mm2_per_s": 0.203, "by_temperature_w_per_m_k": {"100 K": 0.163, "150 K": 0.194, "200 K": 0.213, "250 K": 0.227, "300 K": 0.236, "400 K": 0.247, "500 K": 0.253, "600 K": 0.257}, "notes_on_the_results": {"cautions": ["In cells 2, 3 and 6, some interpolated modes away from Γ are imaginary, and are left out.", "In cells 5 and 6, halving or doubling the Gaussian changes the value at 300 K by 13%.", "In cell 5, halving or doubling the Gaussian changes the value at 100 K by 11%."]}}, "minimum_thermal_conductivity": {"method": "Cahill and Pohl's formula, for comparison, with the speeds of sound from Voigt's averages of VASP's r²SCAN+rVV10 elastic constants. For those a learned potential proposed how the ions follow a strain.", "known_error": "It reads high. For about 35 chalcogenides, the value at 300 K was a median 1.3 times the measured one, and 1.1 to 2.1 for eight in ten. Such cells' Young's moduli average about 14% under the measured ones, so the speeds are probably a little low.", "longitudinal_and_transverse_speeds_km_per_s": [2.85, 1.56], "at_300_k_w_per_m_k": 0.35, "at_high_temperature_w_per_m_k": 0.35}, "thermodynamics": {"method": "Our harmonic sums over the same r²SCAN+rVV10 modes of our DFT code, at constant volume.", "known_error": "They weren't checked against measurements. They leave out anharmonicity, expansion, the glass transition and the configurational entropy.", "heat_capacity_j_per_g_k": {"100 K": 0.33, "150 K": 0.454, "200 K": 0.547, "250 K": 0.614, "300 K": 0.66, "400 K": 0.717, "500 K": 0.747, "600 K": 0.766}, "vibrational_entropy_at_300_k_j_per_k_and_mole_of_atoms": 25.7, "zero_point_energy_mev_per_atom": 55.6}, "vibrations": {"method": "Our sums over the same harmonic r²SCAN+rVV10 modes and Allen–Feldman diffusivities of our DFT code, with the cells pooled. A participation ratio is 1 where all atoms share a mode's energy equally.", "known_error": "They weren't checked against measurements. In four cells of various glasses, VASP's wavenumbers agreed within about 5 cm⁻¹ (root mean square). So small a cell describes the lowest band poorly, and overstates a localised mode's participation ratio.", "columns": ["per cent of the modes", "their mean diffusivity in mm²/s", "per cent of the conductivity at 300 K", "their mean participation ratio at Γ", "per cent of the infrared intensity at Γ, by the Born charges of cells 1, 2, 4, 5 and 6"], "by_wavenumber_per_cm": {"0 to 50": [6.6, 0.549, 21.8, 0.43, 0.0], "50 to 100": [10.0, 0.333, 20.0, 0.4, 0.1], "100 to 150": [11.9, 0.248, 17.4, 0.42, 0.4], "150 to 200": [11.9, 0.215, 14.7, 0.47, 1.2], "200 to 250": [9.8, 0.143, 7.7, 0.4, 1.6], "250 to 300": [4.3, 0.091, 2.1, 0.28, 0.6], "300 to 350": [2.6, 0.048, 0.6, 0.2, 1.0], "350 to 400": [6.4, 0.074, 2.2, 0.21, 3.2], "400 to 450": [9.3, 0.031, 1.2, 0.15, 7.3], "450 to 500": [6.5, 0.133, 3.4, 0.21, 51.3], "500 to 550": [6.9, 0.181, 4.6, 0.24, 16.5], "550 to 600": [9.2, 0.108, 3.3, 0.24, 11.6], "600 to 650": [4.4, 0.073, 1.0, 0.16, 4.7], "650 to 700": [0.2, 0.003, 0.0, 0.02, 0.4], "700 to 750": [0.1, 0.001, 0.0, 0.02, 0.2]}}, "dielectric_response": {"method": "Perturbation theory in r²SCAN+rVV10 by our DFT code, on one shifted k-point, with the ions' part from the harmonic modes at Γ. One soft mode can dominate that part in a cell, so these are medians over cells 1, 2, 4, 5 and 6.", "known_error": "These weren't checked against measurements, and defect levels in a quenched cell's gap can inflate them. In 99 chalcogenide cells the electronic constant was a median 6% above that of a method in VASP, and the static one 9%.", "electronic_dielectric_constant": 3.52, "static_dielectric_constant": 4.82, "mean_born_charges_e": {"S": -1.15, "Si": 2.33}}, "run_times": ["r²SCAN+rVV10 relaxation, perturbation theory with a field and Allen–Feldman sums in our DFT code, 5 runs (100 atoms): 421 to 448 s each on 16 vCPUs (AMD EPYC).", "r²SCAN+rVV10 relaxation, perturbation theory and Allen–Feldman sums in our DFT code (100 atoms): 394 s on 16 vCPUs (AMD EPYC)."]}